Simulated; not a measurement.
{"formula": "Ag2Hg2US6", "space_group": "C2/m", "property": "Bader charges", "method": {"name": "r²SCAN+rVV10, with Bader's analysis of the density", "program": "our DFT code", "known_error": "In our tests on over 100 crystals, our DFT code's and VASP's mean charges of an element differed by 0.01 e in the median, and by about 0.3 e at most, in perchlorates, where our DFT code's match a calculation with all the electrons."}, "notes": ["Sites are numbered by element in the order of the structure's list, and are given only where an element's atoms differ by 0.05 e or more.", "A Bader charge is not an oxidation state: in a salt it's usually smaller, and in an alloy it also counts how the atoms share the space.", "Our own script averages the atoms' charges, and gives any maximum of the density on a bond between two like atoms of a non-metal or metalloid to those atoms.", "The values leave out spin–orbit coupling.", "The remaining notes are on the crystal's structure and ground state.", "r²SCAN+rVV10 puts Cu's and Ag's filled d levels too high, so such a compound's gap is typically 0.6 to 1.1 eV too narrow, and can close.", "With spin–orbit coupling a gap in r²SCAN+rVV10 is usually too narrow, so it needn't be nearer the real one than the gap without."], "caution": "The crystal's structure or ground state is in some doubt; see the notes after the results.", "structure": {"cell": {"a": 6.947, "b": 11.141, "c": 6.749, "beta": 102.51}, "sites": [["Ag", "4g", 0, 0.3183, 0], ["Hg", "4h", 0, 0.1564, 0.5], ["U", "2a", 0, 0, 0], ["S", "4i", 0.2817, 0, 0.8254], ["S", "8j", 0.1973, 0.1628, 0.2517]], "relaxed_in": "r²SCAN+rVV10", "starting_structure": "a calculated one from the Alexandria database"}, "values": {"mean_charges_e": {"Ag": 0.51, "Hg": 0.58, "U": 2.17, "S": -0.72}, "charges_of_unlike_sites_e": {"S1": -0.76, "S2": -0.7}, "mean_basin_volumes_Å3": {"Ag": 18.5, "Hg": 22.6, "U": 17.5, "S": 25.4}}, "ground_state": {"method": "r²SCAN+rVV10", "program": "our DFT code", "energy_above_hull_meV_per_atom": 93, "magnetic_order": "none"}, "notes_on_the_results": {"notes": ["The remaining notes are on the crystal's structure and ground state.", "The crystal's relaxation moved far from the starting structure.", "Spin–orbit coupling takes the ground state's density of states at the Fermi level from 0.00 to 0.39 per eV per atom."]}, "run_times": {"this_property": ["Our DFT code, r²SCAN+rVV10 single point with Bader charges (11 atoms, 180 k-points): 21 s on 16 vCPUs (Intel Xeon)."]}}